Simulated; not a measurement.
{"formula": "Sc3VC3", "space_group": "Cmcm", "property": "magnetic moments under pressure", "method": {"name": "r²SCAN, from cells of slightly less and more volume with the shape and atoms relaxed, at 0 K", "program": "dft", "known_error": "In our tests of r²SCAN on three strongly magnetic metals, the net moment's fall with pressure was within 12% of the measured one in two of them, but three times too small in YFe₂, and in 29 crystals whose d ln m/d ln V was 1 or more, another meta-GGA found no magnetic order in half, and typically differed by a factor of two in the rest."}, "notes": ["The remaining notes are on the crystal's structure and ground state.", "r²SCAN can give a metal moments that are too large, or that the real one lacks, and can choose the wrong order."], "caution": "The crystal's structure or ground state is in some doubt; see the notes after the results.", "structure": {"cell": {"a": 8.481, "b": 9.69, "c": 4.696}, "sites": [["Sc", "4c", 0, 0.1108, 0.25], ["Sc", "8g", 0.2287, 0.3808, 0.25], ["V", "4c", 0, 0.682, 0.25], ["C", "4c", 0, 0.8748, 0.25], ["C", "8g", 0.2157, 0.621, 0.25]], "relaxed_in": "r²SCAN", "starting_structure": "a calculated one from the Alexandria database"}, "values": {"log_moment_slope_with_log_volume": 1.44, "hydrostatic_bulk_modulus_GPa": 138}, "ground_state": {"method": "r²SCAN", "program": "dft", "energy_above_hull_meV_per_atom": 63, "magnetic_order": "antiferromagnetic", "kind_of_order_is_decided_in_this_method": false}, "notes_on_the_results": {"notes": ["With 2% less and more volume (steps of 0.02 in ln V), and the shape and atoms relaxed, in the same magnetic order, the pressure changes by +2.85 and −2.66 GPa, which is a bulk modulus of 138 GPa. Each 1% of volume changes a by 0.18%, b by 0.52% and c by 0.30%.", "The integral of the spin density's size, which is 0.14 μB per atom, changes by −2.89% when squeezed and by +2.88% when stretched, so d ln m/d ln V is 1.44.", "The remaining notes are on the crystal's structure and ground state.", "The magnetic order is undecided, since the lowest states are too close to rank with confidence."]}, "run_times": {"this_property": ["r²SCAN relaxation in a fixed cell, 6 runs (28 atoms, 270 k-points, spin-polarised): from 42 s (3 steps) to 2.9 min (2 steps) on 16 vCPUs, summing to 11 min."]}}